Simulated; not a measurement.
{"subject": "Zn₂SnO₄ with Hf on 3.12% of the Zn sites (7.7×10²⁰ cm⁻³)", "series": ["Dopants on 3.12% of the Zn sites of Zn₂SnO₄ (7.7×10²⁰ cm⁻³)", "Hf on Zn in Zn₂SnO₄"], "host": {"name": "Zn₂SnO₄", "space_group": "P4_122", "conventional_vectors_ang": {"a": [6.133, 0.0, 0.0], "b": [0.0, 6.133, 0.0], "c": [0.0, 0.0, 8.615]}, "about": "Its lattice was relaxed beforehand in our DFT code, with r²SCAN. It's an inverse spinel with its octahedral Zn and Sn ordered.", "conduction_edge_at": "Γ", "valence_edge_at": "0.56 of the way from Γ to Z"}, "cell": {"about": "One neutral dopant in a periodic cell with the undoped lattice, so the dopants form an ordered array, all of them substitutional, with no pairs, clusters or compensating defects. It doesn't show whether so much can be dissolved, or how much of it would be active in a real sample. In particular, one neutral dopant can't form a negative DX centre by taking another's electron.", "formula": "Zn31Sn16O64Hf", "nearest_dopants_apart_ang": 12.2, "vectors_ang": [[6.133, 6.133, 8.615], [6.133, -6.133, -8.615], [-6.133, 6.133, -8.615]]}, "structure": {"method": "r²SCAN in VASP 6.6.1 (our patched build), on a k-mesh of 3×3×3, through Γ, with our own optimiser. PBEsol first relaxed 12 starts with no symmetry in a cell of 56 atoms: the dopant on each of the 2 distinct sites, and on the best one or two, with its neighbours moved out or in, with a bond broken in either of two ways, and shaken. r²SCAN then relaxed the lowest few there, each with the symmetry that it nearly had, and the best once more with no symmetry and a bond stretched. That search was repeated in a cell of 28 atoms, where free electrons cost more, and its best form, if new, was tried too. The lowest, and up to five others that might be lower at this concentration, were then relaxed in this cell. A form with less symmetry is taken only if it's lower by about 0.03 eV. In r²SCAN, a dopant whose valence differs from the replaced atom's began with a moment, and unless one is given lost it, or was lower without it. A hybrid's own relaxation, which wasn't run, might trap a carrier that this leaves free.", "known_error": "The search can miss a lower form for a dopant with two or more spare electrons. ", "site": "Zn 4a, beside 6 O", "point_group": "2", "keeps_the_site's_symmetry": true, "dopant's_move_ang": 0.06, "bonds_ang": ["O 2.010", "O 2.010", "O 2.071", "O 2.071", "O 2.167", "O 2.167"], "the_replaced_atom's_bonds_ang": ["O 2.049", "O 2.049", "O 2.109", "O 2.109", "O 2.211", "O 2.211"], "atoms_near_the_dopant_ang": ["Hf 0.000 0.000 0.000", "O 1.561 -1.267 -0.001", "O -1.561 -1.267 0.001", "O 0.043 0.243 -2.056", "O -0.043 0.243 2.056", "O 1.516 1.546 -0.080", "O -1.516 1.546 0.080", "Zn 1.466 -1.330 -2.249", "Zn -1.466 -1.330 2.249", "Sn 3.153 0.106 -0.016", "Sn -3.153 0.106 0.016", "Sn 1.467 1.774 -2.192", "Sn -1.467 1.774 2.192", "Zn -1.576 -2.969 -1.138", "Zn 1.576 -2.969 1.138", "O 2.910 0.233 -2.074", "O -2.910 0.233 2.074", "O -0.081 -2.841 2.189", "O 0.082 -2.841 -2.189", "Zn 1.613 0.234 3.267", "Zn -1.613 0.234 -3.267", "Zn 1.559 3.280 1.096", "Zn -1.559 3.280 -1.096", "O 3.209 0.250 2.052", "O -3.209 0.250 -2.052", "O 0.064 3.233 -2.208", "O -0.064 3.233 2.208"]}, "lattice_strain": {"method": "r²SCAN in VASP 6.6.1 (our patched build): the doped cell's stress, less the undoped cell's and corrected for the plane waves' cutoff and the forces left on its atoms, over the host's stiffness. This is the strain that would free the cell, to first order, averaged over the dopant's orientations. It includes the free carriers' own effect. The bands below are at the undoped lattice, and the gap's further change is the undoped host's under this strain, in r²SCAN.", "known_error": "Against measured lattices, for 17 dopants in Si, Ge, diamond, GaAs, GaSb and two oxides, the median error in the strain over the dopants' density was 0.25 Å³, or 9%, with every sign right, which passed our check. In those oxides, Nb's in SrTiO₃ was 1% too large, and Sn's in In₂O₃ 37% too small. It has no layered host.", "mean_linear_strain_percent": 0.443, "by_axis_percent": {"across c": 0.417, "along c": 0.495}, "linear_strain_over_the_dopants'_density_ang3": 5.75, "gap's_further_change_eV": -0.057}, "bands": {"method": "Each method is a self-consistent run in VASP 6.6.1 (our patched build) on the structure above, with a Gaussian smearing of 0.08 eV and no spin–orbit coupling. Our own script unfolds its orbitals by projecting them on the host's Bloch states. A doped cell's band edge is where most of the weight of the host's edge state has gone, so the dopant's own states may lie in the gap beyond it. Where the dopant splits degenerate states, an edge or valley is the mean of those that fold onto one k-point of the cell. Changes are from the same cell with no dopant, and an edge's own shift is against the mean potential at the cores of the host's atoms beyond the dopant's neighbours. A share on an atom is that of the weight within all the atoms' spheres. Carriers count as free where over half of their orbital (or 35%, if that gives a whole number of them) lies on the host's few states nearest the edge, or nearly all on its nearest dozen, and the edge itself holds some. Two filled orbitals that share one such state evenly count as one. The plane waves reach 430 eV, with the PAW files Hf_pv, O_GW, Sn_d and Zn_GW. The undoped host's Fermi surface for that many carriers comes from fine k-meshes of its primitive cell, in the same method, at 0 K, and gives the rigid bands' values. The unfolded band's shift and slope at one pair of k-points then give the values with the dopant, and those with the same carriers in a uniform background in its place. Those points lie away from the array's Bragg planes, on HSE06's surface for the nearest of 0.5, 1, 2 or 3 carriers in the cell. An ordered array also slows an orbital just by mixing in the host's states that it folds nearby, as a random alloy wouldn't. So the slope is divided by that which the same mixture of up to 14 of the nearest would have in the rigid bands. The Fermi level and the edges keep the array's repulsion between those states, except among nearly level ones, whose mean is taken. The optical mass is ne²/ε₀ωp², with ωp unscreened, so a measured plasma edge lies lower by about √ε∞. It has no enhancement by phonons. None of these functionals has the carriers' dynamical screening, which narrows a real doped crystal's gap, and only the hybrid has part of their exchange. The absorption edge is the lowest vertical transition that the carriers don't block, whether or not it's allowed, with no excitons or band tails. The band that holds no carriers is taken to shift as its edge does. The array folds host states near the conduction edge onto each other, and the dopant's self-consistent potential mixes them. The scattering potential is the root-mean-square matrix element between those that first become nearly level, about 1.11 eV from the edge and 0.63 Å⁻¹ apart, times the cell's volume. Where a second band is nearly level at the same wavevector, the mean includes the element with it too, which may be zero by symmetry. In the Born approximation the rate of scattering between them goes as its square. It isn't a mobility, and says nothing of scattering between other states. It's left out where the dopant mixes them strongly with further levels. Levels are from the doped cell's valence edge, and their ranges are over the k-points that were run. The dopant's own are the states with over a quarter of their weight on it, within the energies that were looked at.", "known_error": "The masses missed our check against measured plasma energies: for 10 pairs of host and dopant, HSE06's median error was 32%, and the meta-GGAs' 19 to 34%. In HSE06, Mo in In₂O₃ got no mass, and counts as a miss. P in Ge was within 1%, Sn in In₂O₃ about 10% too light, C in GaAs 45% too heavy, and Nb in SrTiO₃ 65% too light. Two labs' masses for Al in ZnO themselves differ by a factor of 1.8. The rise of the absorption edge, or of the Fermi level over the valence edge, missed our check: for 10 donors in oxides and GaN, HSE06's was always above the measured one, by a median of 0.24 eV, or 82%, and the meta-GGAs' by 0.23 to 0.29 eV. It had the right order in 39 of the 41 pairs of one lab's samples that differ by over 0.05 eV. The gap's narrowing by carriers missed our check: for Si in β-Ga₂O₃ and Zn in GaAs, HSE06 gave only about 12% of that inferred from measurements, and the meta-GGAs about 5%. In our tests on F in ZnO and Al in Si, a cutoff of 620 eV with finer grids moved the meta-GGAs' change of gap, Fermi level and mass by at most 1%. For Al in 54 atoms of Si, a finer k-mesh moved HSE06's by 3%, 1% and under 1%. The array's shape matters. For 147 dopants in two shapes of cell, scaled to one concentration, r²SCAN's change of gap differed by a median of 0.012 eV (28% of it), and for one in ten by over 0.04 eV, or more than its own size. Between two shapes of cell, for 120 donors and acceptors in r²SCAN, the dopant's effect on the Fermi level differed by a median of 0.006 eV (2% of its depth), and for one in ten by over 0.04 eV (9%). Its effect on the mass differed by under 4% of the mass for nine in ten. ", "r²SCAN, a meta-GGA": {"k_mesh": "3×3×3, through Γ", "spin": "It was run without spin.", "outcome": "Each dopant gives 2 free electrons to the host's conduction band, or 1.5×10²¹ cm⁻³.", "undoped_gap_eV": 2.006, "gap_change_eV": -0.042, "conduction_edge": {"shift_eV": -0.057, "weight_kept_percent": 99, "on_the_dopant_percent": 0.7}, "valence_edge": {"shift_eV": -0.015, "weight_kept_percent": 86, "on_the_dopant_percent": 0.0}, "free_electrons": {"with_the_dopant": {"fermi_level_above_the_conduction_edge_eV": 1.368, "fermi_level_above_the_valence_edge_eV": 3.332, "absorption_edge's_rise_eV": 1.319, "optical_mass_in_electron_masses": 0.474, "unscreened_plasma_energy_eV": 2.12}, "undoped_in_a_uniform_background": {"gap_change_eV": -0.021, "fermi_level_above_the_conduction_edge_eV": 1.388, "absorption_edge's_rise_eV": 1.36, "optical_mass_in_electron_masses": 0.465, "unscreened_plasma_energy_eV": 2.14}, "undoped_with_rigid_bands": {"fermi_level_above_the_conduction_edge_eV": 1.38, "absorption_edge's_rise_eV": 1.374, "optical_mass_in_electron_masses": 0.467, "optical_mass_by_axis": {"across c": 0.473, "along c": 0.455}, "unscreened_plasma_energy_eV": 2.13, "states_at_the_fermi_level_per_eV_cm3": 2.2e+21}, "rigid_bands'_change_with_spin_orbit_coupling": {"fermi_level's_depth_eV": 0.0, "optical_mass_percent": 0}}, "band_at_the_fermi_surface": {"slope_over_the_undoped_band's": 0.99, "with_only_the_seven_nearest_put_down_to_the_array": 0.98, "with_the_array's_own_slowing": 0.98, "weight_kept_percent": 99, "on_the_dopant_percent": 0.5, "mostly_in_its_shell": "s", "on_the_replaced_atom_when_undoped_percent": 0.5}, "scattering_potential_for_electrons_eV_ang3": 59.0, "dopant's_own_levels": [{"shell": "d", "lies": "in the conduction band", "mean_eV": 5.09, "range_eV": [4.75, 5.6], "filled_percent": 0, "on_the_dopant_percent": 37}], "energies_looked_at_eV": [-1.2, 5.5]}, "TASK, a meta-GGA made for band gaps": {"k_mesh": "3×3×3, through Γ", "spin": "It was run without spin.", "outcome": "Each dopant gives 2 free electrons to the host's conduction band, or 1.5×10²¹ cm⁻³.", "undoped_gap_eV": 2.894, "gap_change_eV": -0.084, "conduction_edge": {"shift_eV": -0.102, "weight_kept_percent": 99, "on_the_dopant_percent": 0.7}, "valence_edge": {"shift_eV": -0.018, "weight_kept_percent": 86, "on_the_dopant_percent": 0.0}, "free_electrons": {"with_the_dopant": {"fermi_level_above_the_conduction_edge_eV": 1.276, "fermi_level_above_the_valence_edge_eV": 4.086, "absorption_edge's_rise_eV": 1.184, "optical_mass_in_electron_masses": 0.49, "unscreened_plasma_energy_eV": 2.08}, "undoped_in_a_uniform_background": {"gap_change_eV": -0.054, "fermi_level_above_the_conduction_edge_eV": 1.3, "absorption_edge's_rise_eV": 1.238, "optical_mass_in_electron_masses": 0.478, "unscreened_plasma_energy_eV": 2.11}, "undoped_with_rigid_bands": {"fermi_level_above_the_conduction_edge_eV": 1.286, "absorption_edge's_rise_eV": 1.278, "optical_mass_in_electron_masses": 0.483, "optical_mass_by_axis": {"across c": 0.489, "along c": 0.472}, "unscreened_plasma_energy_eV": 2.1, "states_at_the_fermi_level_per_eV_cm3": 2.3e+21}}, "band_at_the_fermi_surface": {"slope_over_the_undoped_band's": 0.99, "with_only_the_seven_nearest_put_down_to_the_array": 0.98, "with_the_array's_own_slowing": 0.98, "weight_kept_percent": 98, "on_the_dopant_percent": 0.6, "mostly_in_its_shell": "s", "on_the_replaced_atom_when_undoped_percent": 0.5}, "scattering_potential_for_electrons_eV_ang3": 72.0, "dopant's_own_levels": [{"shell": "d", "lies": "in the conduction band", "mean_eV": 5.83, "range_eV": [5.45, 6.33], "filled_percent": 0, "on_the_dopant_percent": 35}], "energies_looked_at_eV": [-1.2, 6.3]}, "LAK, a meta-GGA made for gaps and bonding": {"k_mesh": "3×3×3, through Γ", "spin": "It was run without spin.", "outcome": "Each dopant gives 2 free electrons to the host's conduction band, or 1.5×10²¹ cm⁻³.", "undoped_gap_eV": 2.267, "gap_change_eV": -0.039, "conduction_edge": {"shift_eV": -0.051, "weight_kept_percent": 99, "on_the_dopant_percent": 0.7}, "valence_edge": {"shift_eV": -0.013, "weight_kept_percent": 86, "on_the_dopant_percent": 0.0}, "free_electrons": {"with_the_dopant": {"fermi_level_above_the_conduction_edge_eV": 1.347, "fermi_level_above_the_valence_edge_eV": 3.575, "absorption_edge's_rise_eV": 1.302, "optical_mass_in_electron_masses": 0.47, "unscreened_plasma_energy_eV": 2.13}, "undoped_in_a_uniform_background": {"gap_change_eV": -0.008, "fermi_level_above_the_conduction_edge_eV": 1.366, "absorption_edge's_rise_eV": 1.351, "optical_mass_in_electron_masses": 0.462, "unscreened_plasma_energy_eV": 2.15}, "undoped_with_rigid_bands": {"fermi_level_above_the_conduction_edge_eV": 1.361, "absorption_edge's_rise_eV": 1.355, "optical_mass_in_electron_masses": 0.463, "optical_mass_by_axis": {"across c": 0.469, "along c": 0.45}, "unscreened_plasma_energy_eV": 2.14, "states_at_the_fermi_level_per_eV_cm3": 2.2e+21}}, "band_at_the_fermi_surface": {"slope_over_the_undoped_band's": 0.98, "with_only_the_seven_nearest_put_down_to_the_array": 0.98, "with_the_array's_own_slowing": 0.98, "weight_kept_percent": 99, "on_the_dopant_percent": 0.6, "mostly_in_its_shell": "s", "on_the_replaced_atom_when_undoped_percent": 0.6}, "scattering_potential_for_electrons_eV_ang3": 60.0, "dopant's_own_levels": [{"shell": "d", "lies": "in the conduction band", "mean_eV": 5.3, "range_eV": [4.98, 5.71], "filled_percent": 0, "on_the_dopant_percent": 43}], "energies_looked_at_eV": [-1.2, 5.7]}, "no_result": {"HSE06": "It wasn't run in this cell."}, "agreement": "The methods agree on the number of free carriers. At the undoped lattice the gap narrows in r²SCAN, TASK and LAK. Against the rigid bands', the optical mass changes by no more than 8% in r²SCAN, TASK and LAK."}, "run_times": ["PBEsol relaxation of a doped cell in VASP, 24 runs (28 to 56 atoms): 54 to 1,094 s each on 8 vCPUs (AMD EPYC, Intel Xeon).", "r²SCAN relaxation of a doped cell in VASP, 10 runs (28 to 112 atoms): 550 to 10,699 s each on 32 vCPUs (AMD EPYC, Intel Xeon).", "r²SCAN relaxation of a doped cell in VASP, 3 runs (28 atoms): 1,191 to 4,786 s each on 16 vCPUs (AMD EPYC, Intel Xeon).", "r²SCAN bands of the doped cell in VASP (112 atoms): 2,336 s on 32 vCPUs (AMD EPYC).", "r²SCAN bands of the undoped cell in VASP (112 atoms): 1,639 s on 32 vCPUs (AMD EPYC).", "r²SCAN bands of the undoped cell with carriers in a uniform background in VASP (112 atoms): 2,150 s on 32 vCPUs (AMD EPYC).", "TASK bands of the doped cell in VASP (112 atoms): 3,223 s on 32 vCPUs (AMD EPYC).", "TASK bands of the undoped cell in VASP (112 atoms): 3,736 s on 32 vCPUs (Intel Xeon).", "TASK bands of the undoped cell with carriers in a uniform background in VASP (112 atoms): 1,448 s on 32 vCPUs (AMD EPYC).", "LAK bands of the doped cell in VASP (112 atoms): 2,802 s on 32 vCPUs (AMD EPYC).", "LAK bands of the undoped cell in VASP (112 atoms): 1,867 s on 32 vCPUs (AMD EPYC).", "LAK bands of the undoped cell with carriers in a uniform background in VASP (112 atoms): 1,329 s on 32 vCPUs (Intel Xeon).", "r²SCAN stress of the doped cell in VASP (112 atoms): 3,043 s on 32 vCPUs (AMD EPYC).", "r²SCAN stress of the undoped cell in VASP (112 atoms): 1,840 s on 32 vCPUs (Intel Xeon)."]}